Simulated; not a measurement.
{"formula": "CoNi2Pd", "space_group": "P4/mmm", "property": "plasma frequency and Fermi velocity", "method": {"name": "r²SCAN", "program": "The DFT code and BoltzTraP2 26.3.1", "known_error": "In our tests on 28 metals, its plasma frequencies missed the measured ones by 13% in the median and were mostly too high, most of all in the magnets Fe and FeSn, at 1.7 and 2.6 times the measured."}, "notes": ["BoltzTraP2 interpolated the bands from 385 irreducible k-points. The sums over the Fermi surface are at 300 K, without spin–orbit coupling. The plasma frequency is Drude's, unscreened. All electrons are taken to have one mean free path λ, which isn't calculated. Correlations that make electrons heavier are left out.", "These are the figures of the magnetic order that is given, and can change much with that order.", "The remaining notes are on the crystal's structure and ground state.", "r²SCAN puts the magnetic metals Cr, Fe and Co too low in energy beside many of their compounds, so one that has been made can seem unstable, most of all where that element is among its competing phases.", "r²SCAN can give a metal moments that are too large, or that the real one lacks, and can choose the wrong order."], "values": {"plasma_frequency_eV": 6.63, "rms_fermi_velocity_1e5_m_per_s": 4.72, "resistivity_times_mean_free_path_1e-16_ohm_m2": 6.49, "lowest_plasma_frequency_eV": 6.07, "highest_plasma_frequency_eV": 6.89, "resistivity_times_mean_free_path_along_best_axis_1e-16_ohm_m2": 5.64, "resistivity_times_mean_free_path_along_worst_axis_1e-16_ohm_m2": 9.27, "spin_polarisation_of_current_percent": 37}, "structure": {"cell": {"a": 2.586, "c": 7.031}, "sites": [["Co", "1a", 0, 0, 0], ["Ni", "2h", 0.5, 0.5, 0.2291], ["Pd", "1b", 0, 0, 0.5]], "relaxed_in": "r²SCAN", "starting_structure": "a calculated one from the Alexandria database"}, "ground_state": {"method": "r²SCAN", "program": "dft", "energy_above_hull_meV_per_atom": 54, "magnetic_order": "ferromagnetic"}, "notes_on_the_results": {"notes": ["The plasma frequency is 6.89 eV in the ab plane and 6.07 along c, with a root mean square of 6.63.", "The resistivity times λ is 5.64 × 10⁻¹⁶ Ω m² in the ab plane and 9.27 along c, with a harmonic mean of 6.49.", "The mean plasma frequency is 5.48 eV for the majority spin and 3.72 eV for the minority spin, which add in squares. In these sums the two spins have 0.15 and 0.73 states per eV and atom, with root-mean-square velocities of 9.37 and 2.92 × 10⁵ m/s. With one relaxation time, the current's spin polarisation is 37%, in favour of the majority spin."]}, "run_times": {"this_property": ["r²SCAN single point with band energies, 3 runs (4 atoms, 4,704 k-points, spin-polarised): from 13 s (bands at 164 k-points) to 15 s (bands at 320 k-points) on 16 vCPUs (AMD EPYC), summing to 43 s.", "BoltzTraP2, band interpolation and Boltzmann transport, 2 runs (4 atoms, 14 bands): 27 s (164 irreducible k-points) and 29 s (385 irreducible k-points) on 4 vCPUs (AMD EPYC).", "Together these used 15 vCPU-minutes."]}}